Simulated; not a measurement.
{"formula": "Rb3Nb2Br9", "space_group": "P6_3/mmc", "property": "relaxed structure and formation energy", "method": {"name": "r²SCAN+rVV10", "program": "dft", "known_error": "On compounds with a large volume per atom in our tests, it missed measured formation enthalpies by 0.06 eV per atom and volumes by 1.7% on average. Its competing phases and elements may have used one too. Put on one zero, their energies agreed within 0.13 meV per atom in nine of ten, but about one magnetic run in fifty ended in another state."}, "notes": ["A learned potential took the relaxation's first steps, and DFT finished it. No distortion of lower symmetry was looked for, except any that an order of spins or orbitals brings, so the crystal may be unstable against one.", "The hull is built from a list of measured and predicted phases of these elements, in the same method. Most of those were relaxed by a learned potential and then loosely by DFT, which in a few left the potential's cell as it was.", "In our tests the cohesive energies of 22 transition metals missed by 0.4 eV per atom on average, and a compound carries its elements' errors in proportion.", "A label such as Rb1 counts that element's sites, in the structure's order.", "The formation energy is relative to bcc Rb, bcc Nb and solid Br₂.", "Our list of phases has no other structure of this formula, so none was compared.", "Its gap is called direct or indirect in the zone of the magnetic cell, which is twice as large as the crystal's primitive cell and folds its bands.", "Without a U, the gap in r²SCAN+rVV10 of a compound with moments on an open d shell can be several times too narrow.", "r²SCAN+rVV10 can choose the wrong magnetic order, or give one to a crystal that really has none."], "values": {"formation_energy_eV_per_atom": -1.505, "energy_above_hull_meV_per_atom": 0, "cohesive_energy_eV_per_atom": 3.6, "band_gap_eV": 0.7, "gap_is_direct": false, "least_direct_gap_eV": 0.73, "density_g_per_cm3": 4.39, "volume_Å3_per_atom": 31.36, "magnetic_order": "antiferromagnetic", "kind_of_order_is_decided_in_this_method": true, "net_moment_μB_per_formula_unit": 0.0, "dimensions_of_bonding": 3, "is_polar": false, "nearest_neighbours_Å": {"Nb–Br": 2.6, "Rb–Br": 3.57}, "neighbours": {"Rb1": "12 Br (6 at 3.59 and 6 at 3.79 Å) [RbBr₁₂ anticuboctahedron]", "Rb2": "12 Br (3 at 3.57, 3 at 3.78 and 6 at 3.81 Å) [RbBr₁₂ cuboctahedron]", "Nb": "6 Br (3 at 2.60 and 3 at 2.67 Å) and 1 Nb at 2.68 Å [NbBr₆ octahedron, angles 86 to 97°]", "Br1": "2 Nb at 2.67 Å (60° apart) and 4 Rb (2 at 3.78 and 2 at 3.79 Å)", "Br2": "1 Nb at 2.60 Å and 4 Rb (1 at 3.57, 1 at 3.59 and 2 at 3.81 Å)"}, "lowest_mixture_of_other_formulas": [{"formula": "Nb3Br8", "space_group": "R-3m", "share_of_atoms": 0.393, "formation_energy_eV_per_atom": -1.123, "structure_is_from": "the Materials Project"}, {"formula": "Rb2NbBr6", "space_group": "I4/mmm", "share_of_atoms": 0.321, "formation_energy_eV_per_atom": -1.533, "structure_is_by_analogy": true}, {"formula": "RbBr", "space_group": "Pm-3m", "share_of_atoms": 0.286, "formation_energy_eV_per_atom": -1.985, "structure_is_from": "the Materials Project"}], "energy_above_that_mixture_meV_per_atom": -5}, "measured": ["Measured at an unlisted temperature: a = 7.587 Å and c = 17.970 Å (Zeitschrift für Kristallographie 210, 609, 1995; COD 8104137). The relaxed volume is 2.0% smaller. In the measured cell, the relaxed fractional coordinates put every atom within 0.05 Å of its measured place.", "Measured: volume 31.99 Å³/atom (diffraction)."], "structure": {"cell": {"a": 7.578, "c": 17.659}, "sites": [["Rb", "2b", 0, 0, 0.25], ["Rb", "4f", "1/3", "2/3", 0.0706], ["Nb", "4f", "1/3", "2/3", 0.6741], ["Br", "6h", 0.4903, 0.9806, 0.25], ["Br", "12k", 0.17, 0.34, 0.5908]], "relaxed_in": "r²SCAN+rVV10", "before_relaxation": {"source": "a measured one from the Crystallography Open Database", "space_group": "P6_3/mmc", "cell": {"a": 7.587, "c": 17.97}, "sites": [["Rb", "2b", 0, 0, 0.25], ["Rb", "4f", "1/3", "2/3", 0.0689], ["Nb", "4f", "1/3", "2/3", 0.6738], ["Br", "6h", 0.494, 0.988, 0.25], ["Br", "12k", 0.1712, 0.3424, 0.5919]]}}, "notes_on_the_results": {"notes": ["Through its 6 Br, Nb shares a face with 1 Nb. That count leaves out Rb.", "The RbBr in the mixture lies 3 meV per atom below its usual form, which is in space group Fm-3m (COD 9009737).", "The relaxed crystal is itself among the listed phases, one from the Materials Project, and the Materials Project or the COD lists a sample in its space group."]}, "run_times": {"relaxation_and_ground_state": ["r²SCAN+rVV10 single point, 12 runs (spin-polarised): from 10 s (28 atoms, 32 k-points, light settings) to 86 s (56 atoms, 54 k-points) on 16 vCPUs (AMD EPYC), summing to 6.7 min.", "r²SCAN+rVV10 single point (28 atoms, 32 k-points, light settings): 21 s on 4 vCPUs (AMD EPYC).", "r²SCAN+rVV10 relaxation, 2 runs (spin-polarised): 37 s (28 atoms, 32 k-points, 7 steps) and 2.5 min (56 atoms, 45 k-points, 8 steps) on 16 vCPUs (AMD EPYC).", "r²SCAN+rVV10 single point, 3 runs (28 atoms, 32 k-points, spin-polarised, light settings): 26 to 86 s each on 16 vCPUs (AMD EPYC), summing to 2.6 min.", "r²SCAN+rVV10 single point with band energies, 2 runs (56 atoms, 54 k-points, spin-polarised): 2.1 min (bands at 22 k-points) and 3.1 min (bands at 44 k-points) on 16 vCPUs (AMD EPYC).", "Together these used 4.7 vCPU-hours."]}}